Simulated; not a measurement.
{"formula": "BaNi2Sn", "space_group": "Pmmn", "property": "magnetic moments under pressure", "method": {"name": "r²SCAN, from cells of slightly less and more volume with the shape and atoms relaxed, at 0 K", "program": "dft", "known_error": "In our tests of r²SCAN on three strongly magnetic metals, the net moment's fall with pressure was within 12% of the measured one in two of them, but three times too small in YFe₂, and in 29 crystals whose d ln m/d ln V was 1 or more, another meta-GGA found no magnetic order in half, and typically differed by a factor of two in the rest."}, "notes": ["The values leave out spin–orbit coupling."], "caution": "The crystal's structure or ground state is in some doubt; see the notes after the results.", "values": {"log_moment_slope_with_log_volume": null, "hydrostatic_bulk_modulus_GPa": 55.6}, "structure": {"origin_choice": 2, "cell": {"a": 4.39, "b": 6.965, "c": 6.078}, "sites": [["Ba", "2a", 0.25, 0.25, 0.13], ["Ni", "4e", 0.25, 0.0661, 0.5853], ["Sn", "2b", 0.25, 0.75, 0.3699]], "relaxed_in": "r²SCAN", "starting_structure": "a guess, made by putting other elements into a known structure and scaling its cell"}, "ground_state": {"method": "r²SCAN", "program": "dft", "energy_above_hull_meV_per_atom": 113, "magnetic_order": "ferromagnetic", "kind_of_order_is_decided_in_this_method": false}, "notes_on_the_results": {"notes": ["With 2% less and more volume (steps of 0.02 in ln V), and the shape and atoms relaxed, in the same magnetic order, the pressure changes by +1.16 and −1.06 GPa, which is a bulk modulus of 55.6 GPa. Each 1% of volume changes a by 0.20%, b by 0.31% and c by 0.49%.", "The moments are too weak for a slope, at 0.047 μB per atom. From the squeezed cell to the stretched one, the integral of the spin density's size is 0.043, 0.047 and 0.049 μB per atom.", "The remaining notes are on the crystal's structure and ground state.", "The magnetic order is undecided, since the lowest states are too close to rank with confidence. DFT often gives a metal weak moments that the real one lacks, so this one's may not be real."]}, "run_times": {"this_property": ["r²SCAN relaxation in a fixed cell, 8 runs (8 atoms, 480 k-points, spin-polarised): from 43 s (2 steps) to 1.8 min (4 steps) on 16 vCPUs (Intel Xeon), summing to 8.7 min."]}}